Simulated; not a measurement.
{"formula": "K3Ce3PuS8", "space_group": "R-3m", "property": "relaxed structure and formation energy", "method": {"name": "r²SCAN+rVV10", "program": "dft", "known_error": "On compounds of Pa to Cm in our tests, with or without rVV10, it missed over 50 measured formation enthalpies by 0.07 to 0.08 eV per atom and 147 volumes by 2.2% on average."}, "notes": ["One compound that might be among its lowest competing phases, CePu₂S₅ (structure by analogy, space group Pna2_1, with 32 atoms in its primitive cell), went uncalculated, so the energy above the hull may be too low.", "A learned potential took the relaxation's first steps, and DFT finished it. No distortion of lower symmetry was looked for, except any that an order of spins or orbitals brings, so the crystal may be unstable against one.", "The values with spin–orbit coupling rest on a further run, with no atom moved and the spins started along c. All the others leave it out. With Pa to Cm we haven't tested the coupling's effect on the formation energy against measurement, and it can differ much between functionals and between programs.", "The hull is built from a list of measured and predicted phases of these elements, in the same method. Most of those were relaxed by a learned potential and then loosely by DFT, which in a few left the potential's cell as it was.", "In our tests the cohesive energies of Th to Cm missed by up to 1 eV per atom.", "The density takes Pu's mass number as 244.", "The states at the Fermi level are averaged over about 0.1 eV.", "A label such as S1 counts that element's sites, in the structure's order.", "The formation energy is relative to bcc K, fcc Ce, distorted δ-Pu (not its usual form, antiferromagnetic in r²SCAN+rVV10, unlike the real metal) and orthorhombic S₈.", "Our list of phases has no other structure of this formula, so none was compared.", "r²SCAN leaves the 4f electron of trivalent Ce at the Fermi level, which can make an insulator a metal. A partly filled 4f shell has several states in r²SCAN, and a calculation can end in one that is up to 0.1 eV per atom above the lowest.", "A partly filled 5f shell has several states in r²SCAN, and a calculation can end in one that is up to 0.1 eV per atom above the lowest, with another gap and another ranking of the magnetic orders.", "The moments on plutonium are the spins alone, without the orbital moment, which opposes the spin and is usually as large or larger. The real moments on plutonium, and their order, may be quite different, or they may vanish. With five 5f electrons plutonium's real moment is about 1 μB at most, and with six it is zero, so a larger spin here doesn't mean a larger real moment.", "Plutonium has no stable isotope, so this crystal is radioactive.", "r²SCAN+rVV10 can give a metal moments that are too large, or that the real one lacks, and can choose the wrong order.", "The moment on Ce is the spin alone, without the orbital moment, which opposes the spin and is usually larger."], "caution": "Some of these results are doubtful; see the notes after them.", "structure": {"cell": {"a": 8.307, "c": 21.878}, "sites": [["K", "9d", 0.5, 0, 0.5], ["Ce", "9e", 0.5, 0, 0], ["Pu", "3a", 0, 0, 0], ["S", "6c", 0, 0, 0.2638], ["S", "18h", 0.1635, 0.8365, 0.0666]], "relaxed_in": "r²SCAN+rVV10", "before_relaxation": {"source": "a calculated one from the Alexandria database", "space_group": "R-3m", "cell": {"a": 8.307, "c": 22.25}, "sites": [["K", "9d", 0.5, 0, 0.5], ["Ce", "9e", 0.5, 0, 0], ["Pu", "3a", 0, 0, 0], ["S", "6c", 0, 0, 0.265], ["S", "18h", 0.1648, 0.8352, 0.0648]]}}, "values": {"formation_energy_eV_per_atom": -2.071, "energy_above_hull_meV_per_atom": 17, "cohesive_energy_eV_per_atom": 5.01, "band_gap_eV": 0.0, "states_at_fermi_level_per_eV_per_atom": 1.0, "unenhanced_sommerfeld_coefficient_mJ_per_K2_per_mol_of_atoms": 2.37, "density_g_per_cm3": 3.96, "volume_Å3_per_atom": 29.06, "magnetic_order": "ferromagnetic", "kind_of_order_is_decided_in_this_method": false, "net_moment_μB_per_formula_unit": 7.0, "formation_energy_with_spin_orbit_eV_per_atom": -2.075, "band_gap_with_spin_orbit_eV": 0.0, "states_at_fermi_level_with_spin_orbit_per_eV_per_atom": 0.88, "dimensions_of_bonding": 3, "is_polar": false, "nearest_neighbours_Å": {"Pu–S": 2.77, "Ce–S": 2.83, "K–S": 3.2}, "neighbours": {"K": "6 S (2 at 3.20 and 4 at 3.23 Å) [KS₆ octahedron, angles 78 to 102°]", "Ce": "6 S (4 at 2.83 and 2 at 2.84 Å) [CeS₆ octahedron, angles 83 to 97°]", "Pu": "6 S at 2.77 Å [PuS₆ octahedron, angles 85 to 95°]", "S1": "3 Ce at 2.84 Å and 3 K at 3.20 Å", "S2": "1 Pu at 2.77 Å, 2 Ce at 2.83 Å and 2 K at 3.23 Å"}, "lowest_mixture_of_other_formulas": [{"formula": "KCeS2", "space_group": "R-3m", "share_of_atoms": 0.533, "formation_energy_eV_per_atom": -2.144, "structure_is_from": "the Materials Project"}, {"formula": "Ce2PuS5", "space_group": "Pnma", "share_of_atoms": 0.267, "formation_energy_eV_per_atom": -2.241, "structure_is_by_analogy": true}, {"formula": "K2PuS3", "space_group": "C2/m", "share_of_atoms": 0.2, "formation_energy_eV_per_atom": -1.732, "structure_is_from": "Alexandria"}], "energy_above_that_mixture_meV_per_atom": 17}, "notes_on_the_results": {"notes": ["Through its 6 S, Ce shares edges with 4 Ce and 2 Pu. Through its 6 S, Pu shares edges with 6 Ce. That count leaves out K.", "The magnetic order is undecided, since the lowest states are too close to rank with confidence.", "Any gap is under 0.05 eV. Its Fermi level lies less than 0.1 eV below a gap of about 0.5 eV, with 1 hole between them for every 15 atoms. r²SCAN puts the filled 5f levels of plutonium too high and the empty ones too low, which can close a gap, and then makes its magnetic order unreliable."]}, "run_times": {"relaxation_and_ground_state": ["The learned potential PET-OMat, first guess at the structure, which DFT may not use (15 atoms): 10 s on 4 vCPUs (Intel Xeon).", "r²SCAN+rVV10 single point, 2 runs (15 atoms, spin-polarised): 2.5 min (3×3×3 k-mesh, light settings) and 3.6 min (25 k-points) on 4 vCPUs (Intel Xeon).", "r²SCAN+rVV10 single point, 20 runs (spin-polarised): from 24 s (15 atoms, 3×3×3 k-mesh, light settings) to 44 min (30 atoms, 108 k-points) on 16 vCPUs, summing to 2.8 h.", "r²SCAN+rVV10 relaxation, 6 runs (spin-polarised): from 4.1 min (15 atoms, 108 k-points, 6 steps) to 21 min (30 atoms, 63 k-points, 6 steps) on 16 vCPUs, summing to 65 min.", "r²SCAN+rVV10 relaxation, 3 runs (30 atoms, spin-polarised, 4 steps): from 22 min (49 k-points) to 44 min (108 k-points) on 32 vCPUs (Intel Xeon), summing to 1.8 h.", "r²SCAN+rVV10 relaxation, with its SCF unconverged (30 atoms, 108 k-points, spin-polarised): 9.7 min on 16 vCPUs (Intel Xeon).", "r²SCAN+rVV10 single point with band energies, 5 runs (15 atoms, 192 k-points, spin-polarised): from 2.0 min (bands at 150 k-points) to 11 min (bands at 63 k-points) on 16 vCPUs, summing to 31 min.", "r²SCAN+rVV10 single point with band energies (15 atoms, 192 k-points, bands at 150 k-points, spin-polarised): 21 min on 32 vCPUs (Intel Xeon).", "r²SCAN+rVV10 single point with density of states (15 atoms, 48 k-points, 384-point k-mesh for the density of states, spin-polarised): 2.1 min on 16 vCPUs (Intel Xeon).", "r²SCAN+rVV10+SOC single point with density of states (15 atoms, 48 k-points, 384-point k-mesh for the density of states): 2.0 h on 16 vCPUs (Intel Xeon).", "Together these used 174 vCPU-hours."]}}